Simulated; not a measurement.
{"formula": "Ba2AuGaP", "space_group": "P2_1/m", "property": "Bader charges", "method": {"name": "r²SCAN+rVV10, with Bader's analysis of the density", "program": "our DFT code", "known_error": "In our tests on over 100 crystals, our DFT code's and VASP's mean charges of an element differed by 0.01 e in the median, and by about 0.3 e at most, in perchlorates, where our DFT code's match a calculation with all the electrons."}, "notes": ["Sites are numbered by element in the order of the structure's list, and are given only where an element's atoms differ by 0.05 e or more.", "A Bader charge is not an oxidation state: in a salt it's usually smaller, and in an alloy it also counts how the atoms share the space.", "Our own script averages the atoms' charges, and gives any maximum of the density on a bond between two like atoms of a non-metal or metalloid to those atoms.", "Electrons between the atoms, as in an electride, count as an atom's unless the density has a maximum there.", "The values leave out spin–orbit coupling."], "values": {"mean_charges_e": {"Ba": 1.28, "Au": -1.15, "Ga": 0.2, "P": -1.61}, "charges_of_unlike_sites_e": {"Ba1": 1.23, "Ba2": 1.33}, "mean_basin_volumes_Å3": {"Ba": 28.8, "Au": 35.2, "Ga": 19.3, "P": 37.6}}, "structure": {"cell": {"a": 7.716, "b": 4.803, "c": 8.1, "beta": 94.19}, "sites": [["Ba", "2e", 0.1883, 0.25, 0.4995], ["Ba", "2e", 0.2417, 0.25, 0.9874], ["Au", "2e", 0.5532, 0.25, 0.3092], ["Ga", "2e", 0.5676, 0.25, 0.692], ["P", "2e", 0.8739, 0.25, 0.7647]], "relaxed_in": "r²SCAN+rVV10", "starting_structure": "a calculated one from the Alexandria database"}, "ground_state": {"method": "r²SCAN+rVV10", "program": "our DFT code", "energy_above_hull_meV_per_atom": 57, "magnetic_order": "none"}, "run_times": {"this_property": ["Our DFT code, r²SCAN+rVV10 single point with Bader charges (10 atoms, 294 k-points): 20 s on 16 vCPUs (AMD EPYC)."]}}